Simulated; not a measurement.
{"formula": "La2MgFeO6", "space_group": "C2/m", "property": "magnetic ground state among collinear orders", "method": {"name": "r²SCAN+U (U = 2.5 eV on Fe)", "program": "dft", "known_error": "On oxides and halides with a U in our tests, it told rightly whether a magnet has a net moment or is an antiferromagnet in 158 of 184, missed measured ordered moments by 0.3 μB on average, and gave an order to 10 of 11 that really have none. Its competing phases and elements may have used any of our builds. Put on one zero, their energies agreed within 0.13 meV per atom in nine of ten, but about one magnetic run in fifty ended in another state."}, "notes": ["The moments are spins alone, and a site's is that within a sphere whose radius is about 0.4 of its atom's shortest bond.", "A label such as O1 counts that element's sites, in the structure's order.", "In our tests on oxides, the gap in r²SCAN with a U missed measured ones by 0.5 eV on average, and was about as often too wide as too narrow."], "caution": "Some of these results are doubtful; see the notes after them.", "structure": {"cell": {"a": 9.618, "b": 5.406, "c": 5.503, "beta": 123.24}, "sites": [["La", "4i", 0.2472, 0, 0.7437], ["Mg", "2a", 0, 0, 0], ["Fe", "2d", 0, 0.5, 0.5], ["O", "4i", 0.2471, 0, 0.1685], ["O", "8j", 0.0422, 0.2588, 0.3063]], "relaxed_in": "r²SCAN+U (U = 2.5 eV on Fe)", "starting_structure": "a calculated one from the Materials Project"}, "values": {"magnetic_order": "antiferromagnetic", "kind_of_order_is_decided_in_this_method": true, "net_moment_μB_per_formula_unit": 0.0, "site_moments_μB": {"Fe": [3.31, -3.31], "O1": [0.12, -0.12]}, "list_of_orders": [{"order": "the ground state's order (spins opposed in all of the Fe–Fe pairs at 5.41 Å and 2/3 at 5.51 Å)", "energy_meV_per_magnetic_atom": -6.0}, {"order": "spins opposed in all of the Fe–Fe pairs at 5.41 Å and 1/3 at 5.51 Å", "energy_meV_per_magnetic_atom": -5.4}, {"order": "spins opposed in none of the Fe–Fe pairs at 5.41 Å and 1/3 at 5.51 Å", "energy_meV_per_magnetic_atom": -4.3}, {"order": "spins opposed in none of the Fe–Fe pairs at 5.41 Å and 2/3 at 5.51 Å", "energy_meV_per_magnetic_atom": -4.2}, {"order": "parallel spins", "energy_meV_per_magnetic_atom": 0}]}, "ground_state": {"method": "r²SCAN+U", "program": "dft", "energy_above_hull_meV_per_atom": 15}, "notes_on_the_results": {"notes": ["By their coarse meshes of k-points, the list's energies can be several meV off.", "The crystal's relaxation began in space group P-1 with 10 atoms in the primitive cell, and ended within 0.03 Å of the higher symmetry of space group C2/m.", "Spins are opposed in all of the Fe–Fe pairs at 5.41 Å and in 2/3 at 5.51 Å. The spins form alternating (−1 1 1) layers, 3.9 Å apart.", "This is the lowest state found from seven collinear starts. The list's distances and energies, per Fe, are from rougher runs with fewer k-points, on the structure relaxed from parallel spins. With the two compared states relaxed and with the full k-points, this state lies 6.1 meV per Fe below parallel spins. In rougher runs, whose k-points may differ, another magnetic order lies only 1.8 meV per Fe above the one that is given, and has a gap in r²SCAN+U that is about 0.3 eV narrower. The list leaves out further states, from −1.1 up.", "The electrons with a U may settle in several states, and this is the lowest that a search found in this cell."]}}